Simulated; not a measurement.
{"formula": "Sr3Ta6Si4O26", "space_group": "P-62m", "property": "lattice thermal conductivity", "of": {"temperature_K": 600}, "method": {"name": "the phonons' Boltzmann equation with three-phonon, four-phonon and isotope scattering, and wave-like tunnelling between branches, on forces from r²SCAN", "program": "The DFT code, phono3py 4.13 and FourPhonon 1.3, with our own scripts for the force constants", "known_error": "In our tests near 300 K, some in PBEsol, crystals that were too anharmonic for this method or had imaginary modes came out at 0.3 to 4 times the measured value."}, "notes": ["An element's sites are numbered in the order in which the structure lists them.", "Wavevectors q are in the reciprocal axes of the conventional cell.", "The values leave out spin–orbit coupling.", "The remaining notes are on the crystal's structure and ground state.", "In a wide-gap oxide of Ti, V, Nb, Ta, Mo or W, the gap in r²SCAN is typically 0 to 15% below the measured edge of absorption, by our tests."], "caution": "Some of these results are doubtful; see the notes after them.", "values": {"conductivity_W_per_m_K": null}, "structure": {"cell": {"a": 8.932, "c": 7.633}, "sites": [["Sr", "3f", 0.3993, 0, 0], ["Ta", "6i", 0.7616, 0, 0.255], ["Si", "4h", "1/3", "2/3", 0.2891], ["O", "2d", "1/3", "2/3", 0.5], ["O", "3f", 0.7848, 0, 0], ["O", "3g", 0.713, 0, 0.5], ["O", "6i", 0.187, 0, 0.2713], ["O", "12l", 0.1774, 0.6868, 0.2061]], "relaxed_in": "r²SCAN", "starting_structure": "a measured one from the Crystallography Open Database"}, "ground_state": {"method": "r²SCAN", "program": "dft", "energy_above_hull_meV_per_atom": 5, "magnetic_order": "none"}, "notes_on_the_results": {"notes": ["The conductivity isn't settled, since at 600 K the calculated widths of its phonons are on average 13.1% of their frequencies, and we trust this perturbation theory only up to 8%. Without four-phonon scattering, whose calculated rates are unsure once they are so high, the mean width would be 8.0%. The fitted force constants give no imaginary phonon.", "The solution itself came to 1.33 W/(m K), as a mean over directions. That and the figures below may be far off, and count as no values. In our tests, crystals that were too anharmonic mostly came out at 0.4 to 0.9 times their measured conductivities, but CuI at 4 times. The force constants were fitted to the forces in 38 randomly displaced supercells, with Born charges found by perturbation theory with r²SCAN.", "By direction, the solution came to 1.08 W/(m K) in the plane of a and b, and 1.82 along c.", "The heat capacity is 2.75 MJ/(m³ K). In displacements as large as classical thermal motion's, the cubic forces are 19% of the harmonic ones. The strongest bonds set that figure, which says little of a loosely held atom. Over all the modes, most of which carry little heat, the phonons' widths are on average 13.1% of their frequencies, and would be 8.0% without four-phonon scattering. Four-phonon collisions make 25% of the scattering of those that carry the heat.", "Half of the heat is carried by phonons below 288 cm⁻¹, and nine tenths below 802, in a spectrum that reaches 1199 and whose widest gap runs from 1071 to 1148. Half is carried by free paths of over 0.66 nm, in modes that hold 4.7% of the heat capacity. Half is carried by phonons that are faster than 2.3 km/s, and half by those that live longer than 0.23 ps. These medians follow whichever modes still carry the heat, so more scattering can raise them.", "By frequency, in steps of 100 cm⁻¹ from zero, the shares of the heat are 30, 11, 10, 7, 3, 9, 11, 8 and 6%, with 5% above 900. By branch, counted from the lowest at each wavevector, the first 6 carry 5, 8, 2, 5, 1 and 0%, and the other 111 together 79%.", "These are the 8 modes with the largest shares of the heat on this mesh of 125 wavevectors, each with its number of equivalent wavevectors, its frequency, speed and lifetime, and their joint share: branch 2 at q = (1/5, 0, 0), ×6, 30 cm⁻¹, 2.9 km/s, 2.3 ps, 3.2%; branch 96 at q = (1/5, 0, 1/5), ×12, 690 cm⁻¹, 14 km/s, 0.08 ps, 3.0%; branch 4 at q = (0, 0, 1/5), ×2, 50 cm⁻¹, 5.0 km/s, 1.6 ps, 2.8%; branch 96 at q = (1/5, 1/5, 1/5), ×12, 658 cm⁻¹, 12 km/s, 0.10 ps, 2.8%; branch 96 at q = (2/5, 0, 1/5), ×12, 653 cm⁻¹, 12 km/s, 0.10 ps, 2.5%; branch 95 at q = (2/5, 1/5, 1/5), ×12, 649 cm⁻¹, 11 km/s, 0.10 ps, 2.4%; branch 1 at q = (1/5, 0, 1/5), ×12, 38 cm⁻¹, 2.3 km/s, 1.2 ps, 2.0%; branch 1 at q = (0, 0, 1/5), ×2, 26 cm⁻¹, 2.5 km/s, 4.0 ps, 1.7%. The modes nearest Γ also stand for the longer waves that the mesh misses, so their shares, and those of the lowest frequencies, depend on the mesh. The four-phonon rates are sampled at random, so the lifetime and share of a mode that is scattered mostly that way can be far off.", "It would be 14% higher without four-phonon scattering, 1% higher with one isotope of each element, and the same by relaxation times, which treat every collision as resisting the flow. Tunnelling between modes gives 72% of it, or 0.95 W/(m K), which is left out of the shares of the heat above. In grains of 100 nm, whose walls scatter every phonon, it is 1.32 W/(m K), or 99% as much. Of the heat in those grains, tunnelling aside, half is carried below 294 cm⁻¹ and nine tenths below 802, and the lowest three branches carry 14%. With the bulk crystal's tunnelling, the conductivity within such a grain is 1.08 W/(m K) along a, 1.08 along b and 1.81 along c. Tunnelling isn't calculated again for the mean values without four-phonon scattering, with one isotope of each element and in grains, but is held at 0.95 W/(m K).", "By the fitted force constants, the lowest optical mode at Γ is 46 cm⁻¹, moving the atoms mostly perpendicular to c, with 68% of its kinetic energy on Sr and 26% on O (25% on O5); and the lowest mode of the waves that double the cell, at M, is 40 cm⁻¹, moving the atoms mostly perpendicular to c, with 42% of its kinetic energy on O (20% on O5 and 10% on O2), 41% on Ta and 10% on Sr.", "At 600 K its phonons are strongly damped. Heat then also shifts their frequencies, which is left out, and can change the value by a third or more.", "A separate calculation of its harmonic spectrum, by frozen waves, found no imaginary mode at its own wavevectors."]}, "run_times": {"this_property": ["Drawing of randomly displaced supercells: 3 s on 4 vCPUs (Intel Xeon).", "r²SCAN single point, 42 runs: from 10 s (117 atoms, 2 k-points) to 75 s (156 atoms, 2 k-points) on 16 vCPUs, summing to 16 min.", "r²SCAN DFPT permittivity and Born charges with their ground state (39 atoms, 3×3×3 k-mesh, further k-points of its own for the field's response): 52 s on 16 vCPUs (AMD EPYC).", "phono3py and FourPhonon, phonon Boltzmann transport with three-phonon scattering and randomly sampled four-phonon processes, after a fit of force constants to given forces (39 atoms, 125 three-phonon q-points): 4.2 min on 16 vCPUs (AMD EPYC).", "Together these used 5.5 vCPU-hours."]}}